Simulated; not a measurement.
{"formula": "C18H28Cl4N4O10S2Zn", "space_group": "P-1", "property": "band gap under pressure", "method": {"name": "r²SCAN+rVV10, from cells of slightly less and more volume with the shape and atoms relaxed, at 0 K", "program": "dft", "known_error": "In our tests of r²SCAN on nine mostly stiff crystals without moments, the gap's dE/d ln V was on average 1.0 eV from the measured one and its dE/dP 7 meV per GPa, though a soft crystal's error per GPa can be many times that."}, "notes": ["Its molecules, chains or layers are only weakly bound to one another, so the modulus, and any slope per GPa, is rough.", "The remaining notes are on the crystal's structure and ground state.", "The gap in r²SCAN+rVV10 is typically 20 to 30% too narrow, by our tests."], "structure": {"cell": {"a": 7.912, "b": 9.174, "c": 9.801, "alpha": 88.05, "beta": 96.67, "gamma": 108.41}, "sites": [["N", "2i", 0.3102, 0.2811, 0.7056], ["N", "2i", 0.3164, 0.7156, 1.0015], ["H", "2i", 0.1065, 0.7215, 0.1026], ["H", "2i", 0.1219, 0.3961, 0.7188], ["H", "2i", 0.2136, 0.4138, 0.5589], ["H", "2i", 0.1813, 0.517, 0.103], ["H", "2i", 0.3461, 0.5165, 0.7039], ["H", "2i", 0.303, 0.0822, 0.8083], ["H", "2i", 0.2474, 0.4847, 0.943], ["H", "2i", 0.4096, 0.5398, 0.089], ["H", "2i", 0.4353, 0.2835, 0.529], ["H", "2i", 0.4445, 0.2619, 0.0809], ["H", "2i", 0.4949, 0.9073, 0.9177], ["H", "2i", 0.4207, 0.6191, 0.3279], ["H", "2i", 0.499, 0.1759, 0.6687], ["H", "2i", 0.3768, 0.7571, 0.7988], ["Zn", "1a", 0, 0, 0], ["C", "2i", 0.0513, 0.1168, 0.3992], ["C", "2i", 0.0874, 0.8894, 0.5219], ["C", "2i", 0.1404, 0.0073, 0.4255], ["C", "2i", 0.2063, 0.787, 0.0363], ["C", "2i", 0.2426, 0.4094, 0.6704], ["C", "2i", 0.2368, 0.171, 0.7919], ["C", "2i", 0.2872, 0.5553, 0.036], ["C", "2i", 0.4657, 0.2799, 0.6403], ["C", "2i", 0.4432, 0.7836, 0.9033], ["O", "2i", -0.0121, 0.3344, 0.235], ["O", "2i", 0.1039, 0.1646, 0.8518], ["O", "2i", 0.1385, 0.1702, 0.1485], ["O", "2i", 0.2144, 0.9203, 0.9991], ["O", "2i", 0.2967, 0.3578, 0.3249], ["S", "2i", 0.1232, 0.2593, 0.2655], ["Cl", "2i", 0.1939, 0.7515, 0.5321], ["Cl", "2i", 0.3239, 0.0174, 0.3433]], "relaxed_in": "r²SCAN+rVV10", "starting_structure": "a measured one from the Crystallography Open Database"}, "values": {"gap_slope_with_pressure_meV_per_GPa": -83.9, "gap_slope_with_log_volume_eV": 1.08, "least_direct_gap_slope_with_log_volume_eV": 1.12, "hydrostatic_bulk_modulus_GPa": 12.9}, "ground_state": {"method": "r²SCAN+rVV10", "program": "dft", "energy_above_hull_meV_per_atom": 275, "band_gap_eV": 3.63, "magnetic_order": "none"}, "notes_on_the_results": {"notes": ["With 2% less and more volume (steps of 0.02 in ln V), and the shape and atoms relaxed, the pressure changes by +0.28 and −0.23 GPa, which is a bulk modulus of 12.9 GPa. Each 1% of volume changes a by 0.46%, b by 0.29% and c by 0.23%, and the angles too.", "The r²SCAN+rVV10 gap changes by −22 meV when squeezed and by +21 meV when stretched, so dE/d ln V is 1.08 eV and dE/dP is −83.9 meV per GPa.", "The least direct gap changes by −23 meV when squeezed and by +22 meV when stretched, so its dE/d ln V is 1.12 eV and its dE/dP is −87.0 meV per GPa.", "The remaining notes are on the crystal's structure and ground state.", "Its volume ends 6% smaller than in the measured structure from which it began. The calculation leaves out thermal and zero-point expansion."]}, "run_times": {"this_property": ["r²SCAN+rVV10 relaxation in a fixed cell, 11 runs (67 atoms, 60 k-points): from 38 s (1 step) to 2.4 min (12 steps) on 16 vCPUs (AMD EPYC), summing to 18 min.", "r²SCAN+rVV10 single point with band energies, 3 runs (67 atoms, 18 k-points, bands at 66 k-points): 25 to 32 s each on 16 vCPUs (AMD EPYC), summing to 86 s.", "Together these used 5.1 vCPU-hours."]}}